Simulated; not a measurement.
{"formula": "BaSrInGa", "space_group": "Amm2", "property": "Bader charges", "method": {"name": "r²SCAN, with Bader's analysis of the density", "program": "our DFT code", "known_error": "In our tests on over 100 crystals, our DFT code's and VASP's mean charges of an element differed by 0.01 e in the median, and by about 0.3 e at most, in perchlorates, where our DFT code's match a calculation with all the electrons."}, "notes": ["A Bader charge is not an oxidation state: in a salt it's usually smaller, and in an alloy it also counts how the atoms share the space.", "Our own script averages the atoms' charges, and gives any maximum of the density on a bond between two like atoms of a non-metal or metalloid to those atoms.", "Electrons between the atoms, as in an electride, count as an atom's unless the density has a maximum there."], "structure": {"cell": {"a": 4.796, "b": 4.598, "c": 13.053}, "sites": [["Ba", "2a", 0, 0, 0], ["Sr", "2b", 0.5, 0, 0.289], ["In", "2b", 0.5, 0, 0.5926], ["Ga", "2a", 0, 0, 0.72]], "relaxed_in": "r²SCAN", "starting_structure": "a calculated one from the Alexandria database"}, "values": {"mean_charges_e": {"Ba": 1.11, "Sr": 1.3, "In": -1.16, "Ga": -1.26}, "mean_basin_volumes_Å3": {"Ba": 33.1, "Sr": 24.7, "In": 44.2, "Ga": 41.9}}, "ground_state": {"method": "r²SCAN", "program": "our DFT code", "energy_above_hull_meV_per_atom": 71, "magnetic_order": "none"}, "run_times": {"this_property": ["Our DFT code, r²SCAN single point with Bader charges (4 atoms, 1,500 k-points): 29 s on 4 vCPUs (AMD EPYC)."]}}